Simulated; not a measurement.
{"formula": "RbAs4F13", "space_group": "I-4", "property": "refractive index and optical absorption", "method": {"name": "r²SCAN by independent particles, moved to HSE06's gap, without excitons, local fields, phonons or spin–orbit coupling", "program": "dft", "known_error": "In our tests on 54 crystals with direct gaps over 1.2 eV, it missed the refractive index measured below the gap by 3% on average, while Abbe numbers were about a quarter too high, and absorption near the edge was often only half the measured."}, "notes": ["The onsets rest on HSE06's gap, which is too narrow in such halides, and leave out excitons, which lower a real edge and so take back part of that error. In our tests on five, that gap lay from 1.5 eV under the measured edge of absorption to 0.3 above it.", "Coordinates of k are in the reciprocal axes of the conventional cell.", "The remaining notes are on the crystal's structure and ground state.", "The gap of a halide in r²SCAN is typically 25 to 35% too narrow, by our tests."], "structure": {"cell": {"a": 9.47, "c": 6.466}, "sites": [["Rb", "2a", 0, 0, 0], ["As", "8g", 0.0107, 0.3026, 0.4885], ["F", "2c", 0, 0.5, 0.25], ["F", "8g", 0.0746, 0.1617, 0.6468], ["F", "8g", 0.0885, 0.6473, 0.9202], ["F", "8g", 0.1072, 0.2358, 0.2804]], "relaxed_in": "r²SCAN", "starting_structure": "a guess, made by putting other elements into another crystal's structure, and relaxing or resizing it with learned potentials"}, "values": {"refractive_index_at_long_wavelengths": 1.54, "electronic_permittivity": 2.38, "refractive_index_at_589_nm": 1.56, "refractive_index_at_589_nm_by_polarisation": {"across c": 1.55, "along c": 1.58}, "birefringence_at_long_wavelengths": 0.032, "birefringence_at_589_nm": 0.034, "abbe_number": 51, "onset_of_direct_absorption_at_1_per_μm_eV": 7.11, "onset_above_band_gap_eV": 0.18, "onset_of_direct_absorption_at_10_per_μm_eV": 7.19, "direct_absorption_at_589_nm_per_μm": 0, "efficiency_of_an_ideal_solar_cell_0.5_μm_thick_by_direct_absorption_percent": 0.0}, "ground_state": {"method": "r²SCAN", "program": "dft", "energy_above_hull_meV_per_atom": 0, "magnetic_order": "none"}, "notes_on_the_results": {"notes": ["Every transition is moved up by 1.04 eV, which makes the least direct gap 7.10 eV, as in HSE06. The band gap in HSE06 is 6.93 eV, and without phonons nothing is absorbed between the two.", "The transition across r²SCAN's least direct gap, at a point near k = (0, 0, 0.5), is weak: its Kane energy 2|p|²/m is 0.22 eV, as a mean over polarisations (0.00 across c and 0.66 along c). The first transition at that point whose mean Kane energy is 1 eV or more lies 0.75 eV higher. But absorption is strong just above that gap, so the transition across the least direct gap doesn't describe the edge.", "The polarisations' onsets lie close together: their spread, from where one reaches 1 per μm to where all do, is 0.03 eV.", "Up to 14 eV, the mean ε₂, smoothed by 0.1 eV, has 5 peaks, of which the lowest in energy and the most prominent are 3.6 at 8.0 eV, 2.8 at 8.7 eV, 2.5 at 9.6 eV and 2.1 at 11.9 eV."]}, "run_times": {"this_property": ["HSE06 single point with band energies (18 atoms, 3×3×3 k-mesh, bands at 6 k-points): 26 s on 16 vCPUs (AMD EPYC).", "r²SCAN single point with independent-particle optics (18 atoms, 81 k-points, 144 bands, k·p interpolation between the k-points): 82 s on 4 vCPUs (Intel Xeon).", "r²SCAN single point with independent-particle optics (18 atoms, 81 k-points, 1 k-point for the optics, 41 empty bands): 31 s on 4 vCPUs (Intel Xeon).", "Together these used 14 vCPU-minutes."]}}